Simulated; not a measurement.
{"formula": "Si3N4", "space_group": "P6_3/m", "property": "dielectric response", "method": {"name": "r²SCAN perturbation theory, at 0 K", "program": "dft", "known_error": "In our tests against measurements, in r²SCAN, electronic permittivities of main-group and closed-shell compounds were typically 4% too high (65 crystals), and static ones under 20 were 4% off (85, mostly measured at room temperature)."}, "notes": ["The indices and the reflectance, at normal incidence, hold well below the gap and above the vibrations, and the polarisability is by Clausius and Mossotti's relation. A single permittivity is a mean over directions, and the single index and the reflectance follow from the mean electronic permittivity. The principal indices are listed lowest first, and the birefringence is their spread.", "Tensors have x along a and y in the plane of a and b, and a Born tensor is that of the atom at its site's listed position, with a row for each direction of the field. An element's sites are numbered in the structure's order.", "The listed frequencies are harmonic, at Γ and transverse, with each degenerate set given once. Stability away from Γ wasn't calculated.", "The remaining notes are on the crystal's structure and ground state.", "The gap in r²SCAN is typically 20 to 30% too narrow, by our tests."], "values": {"static_permittivity": 7.7, "electronic_permittivity": 4.0, "ionic_permittivity": 3.7, "refractive_index": 2.0, "principal_refractive_indices": [1.994, 1.994, 2.015], "birefringence": 0.021, "reflectance_below_the_gap": 0.111, "electronic_polarisability_Å3_per_formula_unit": 8.69, "static_permittivity_tensor": [[7.7, 0, 0], [0, 7.7, 0], [0, 0, 7.71]], "electronic_permittivity_tensor": [[3.98, 0, 0], [0, 3.98, 0], [0, 0, 4.06]], "born_charges_e": [{"site": "Si", "mean": 3.37, "tensor": [[3.49, -0.12, 0], [-0.14, 3.21, 0], [0, 0, 3.4]]}, {"site": "N1", "mean": -2.54, "tensor": [[-2.94, -0.05, 0], [0.05, -2.94, 0], [0, 0, -1.75]]}, {"site": "N2", "mean": -2.52, "tensor": [[-2.8, 0.64, 0], [0.63, -1.93, 0], [0, 0, -2.82]]}], "infrared_active_frequencies_cm-1": [380, 433, 573, 854, 894, 1032], "permittivity_that_each_adds": [0.3, 0.68, 0.34, 0.92, 1.41, 0.05], "other_optical_frequencies_cm-1": [185, 209, 228, 255, 276, 310, 417, 452, 463, 562, 620, 655, 734, 864, 868, 882, 928, 940, 1048, 1068], "highest_polar_longitudinal_frequency_cm-1": 1144}, "measured": ["The measured highest Raman-active phonon that isn't an LO mode is 1047 cm⁻¹, by Raman spectroscopy (quoted by Cai et al., arXiv:1107.3213, 2011).", "A measured frequency includes anharmonicity, which a harmonic one leaves out, and a mode that the measurement doesn't see can lie higher.", "Measured: electronic permittivity 4.", "Measured: highest zone-centre phonon 1047 cm⁻¹ (Raman).", "Measured: refractive index 2.05 (β, at 589 nm, least principal value).", "Measured: refractive index 2.05 (β, at 589 nm, in the basal plane).", "Measured: static permittivity 7.9 (ceramic, hot-pressed, at 10 GHz)."], "structure": {"cell": {"a": 7.606, "c": 2.906}, "sites": [["Si", "6h", 0.1754, 0.406, 0.25], ["N", "2c", "1/3", "2/3", 0.25], ["N", "6h", 0.3303, 0.2991, 0.25]], "relaxed_in": "r²SCAN", "starting_structure": "a measured one from the Crystallography Open Database"}, "ground_state": {"method": "r²SCAN", "program": "dft", "energy_above_hull_meV_per_atom": 0, "magnetic_order": "none"}, "notes_on_the_results": {"notes": ["Of the 3.70 that the ions add to the mean permittivity, 1.41 comes from the vibration at 894 cm⁻¹ (kinetic energy 73% N and 27% Si), 0.92 from that at 854 cm⁻¹ (66% N and 34% Si) and 0.68 from that at 433 cm⁻¹ (75% N and 25% Si). The lowest vibration that adds 0.1 or more is at 380 cm⁻¹ (94% N), and adds 0.30. The polar vibrations' mean frequency, weighted by what each adds and taken over inverse squares, is 614 cm⁻¹.", "The lowest optical vibration's kinetic energy is 55% N and 45% Si, and the highest one's 82% N and 18% Si.", "The structure's symmetry forbids piezoelectricity."]}, "run_times": {"this_property": ["r²SCAN DFPT Γ-point phonons, permittivity and Born charges with their ground state (14 atoms, 72 k-points, 128-point k-mesh for the field's response in a reduced basis): 61 s on 16 vCPUs (AMD EPYC)."]}}